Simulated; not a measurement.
{"formula": "C6H8N6O4", "space_group": "P-1", "property": "electric field gradients and quadrupole couplings", "method": {"name": "r²SCAN+rVV10", "program": "dft", "known_error": "In our tests on 74 crystals, 83 quadrupole couplings of various elements lay typically 10% from the measured ones, and within 25% four times in five, though small ones can be far off."}, "notes": ["The gradients are for atoms at rest. Vzz is the tensor's principal value of largest size. A coupling is the size of eQVzz/h, for the isotope's tabulated quadrupole moment Q (Stone, IAEA, INDC(NDS)-0833, 2021). A site's number counts its element's sites in the structure's order.", "Our tests had no ²H, and no ¹⁴N in a molecule. Where water or a CH₃, NH₃ or NH₄ group turns, a measured coupling is an average, and can be far smaller.", "The remaining notes are on the crystal's structure and ground state.", "In a crystal of molecules, the gap in r²SCAN+rVV10 was typically 35 to 45% narrower than by G₀W₀ in our tests."], "caution": "Some of these results are doubtful; see the notes after them.", "values": {"sites": {"C1": {"Vzz_1e21_V_per_m2": -2.02, "asymmetry": 0.56}, "C2": {"Vzz_1e21_V_per_m2": 4.54, "asymmetry": 0.07}, "C3": {"Vzz_1e21_V_per_m2": 2.35, "asymmetry": 0.11}, "C4": {"Vzz_1e21_V_per_m2": -2.83, "asymmetry": 0.28}, "C5": {"Vzz_1e21_V_per_m2": 2.01, "asymmetry": 0.91}, "C6": {"Vzz_1e21_V_per_m2": 2.6, "asymmetry": 0.94}, "H1": {"Vzz_1e21_V_per_m2": 2.68, "asymmetry": 0.1, "isotope": "2H", "quadrupole_coupling_size_MHz": 0.185, "highest_NQR_line_MHz": 0.144}, "H2": {"Vzz_1e21_V_per_m2": 2.77, "asymmetry": 0.09, "isotope": "2H", "quadrupole_coupling_size_MHz": 0.191, "highest_NQR_line_MHz": 0.148}, "H3": {"Vzz_1e21_V_per_m2": 2.91, "asymmetry": 0.22, "isotope": "2H", "quadrupole_coupling_size_MHz": 0.201, "highest_NQR_line_MHz": 0.162}, "H4": {"Vzz_1e21_V_per_m2": 2.68, "asymmetry": 0.07, "isotope": "2H", "quadrupole_coupling_size_MHz": 0.185, "highest_NQR_line_MHz": 0.142}, "H5": {"Vzz_1e21_V_per_m2": 2.43, "asymmetry": 0.09, "isotope": "2H", "quadrupole_coupling_size_MHz": 0.168, "highest_NQR_line_MHz": 0.129}, "H6": {"Vzz_1e21_V_per_m2": 2.36, "asymmetry": 0.15, "isotope": "2H", "quadrupole_coupling_size_MHz": 0.163, "highest_NQR_line_MHz": 0.129}, "H7": {"Vzz_1e21_V_per_m2": 3.55, "asymmetry": 0.16, "isotope": "2H", "quadrupole_coupling_size_MHz": 0.245, "highest_NQR_line_MHz": 0.194}, "H8": {"Vzz_1e21_V_per_m2": 2.3, "asymmetry": 0.27, "isotope": "2H", "quadrupole_coupling_size_MHz": 0.159, "highest_NQR_line_MHz": 0.13}, "O1": {"Vzz_1e21_V_per_m2": 20.8, "asymmetry": 0.99, "isotope": "17O", "quadrupole_coupling_size_MHz": 12.9, "highest_NQR_line_MHz": 3.41}, "O2": {"Vzz_1e21_V_per_m2": -13.1, "asymmetry": 0.62, "isotope": "17O", "quadrupole_coupling_size_MHz": 8.1, "highest_NQR_line_MHz": 2.28}, "O3": {"Vzz_1e21_V_per_m2": 21.8, "asymmetry": 0.63, "isotope": "17O", "quadrupole_coupling_size_MHz": 13.5, "highest_NQR_line_MHz": 3.8}, "O4": {"Vzz_1e21_V_per_m2": 21.4, "asymmetry": 0.83, "isotope": "17O", "quadrupole_coupling_size_MHz": 13.2, "highest_NQR_line_MHz": 3.6}, "N1": {"Vzz_1e21_V_per_m2": -4.28, "asymmetry": 0.28, "Vzz_axis": "at 90° to its shortest bond (to C)", "isotope": "14N", "quadrupole_coupling_size_MHz": 2.12, "highest_NQR_line_MHz": 1.73}, "N2": {"Vzz_1e21_V_per_m2": 6.15, "asymmetry": 0.77, "Vzz_axis": "at 32° to its shortest bond (to C)", "isotope": "14N", "quadrupole_coupling_size_MHz": 3.04, "highest_NQR_line_MHz": 2.86}, "N3": {"Vzz_1e21_V_per_m2": -4.07, "asymmetry": 0.89, "Vzz_axis": "at 89° to the line to its nearest atom, an H", "isotope": "14N", "quadrupole_coupling_size_MHz": 2.01, "highest_NQR_line_MHz": 1.95}, "N4": {"Vzz_1e21_V_per_m2": -7.67, "asymmetry": 0.4, "Vzz_axis": "at 88° to the line to its nearest atom, an H", "isotope": "14N", "quadrupole_coupling_size_MHz": 3.79, "highest_NQR_line_MHz": 3.22}, "N5": {"Vzz_1e21_V_per_m2": -5.99, "asymmetry": 0.64, "Vzz_axis": "at 90° to the line to its nearest atom, an H", "isotope": "14N", "quadrupole_coupling_size_MHz": 2.96, "highest_NQR_line_MHz": 2.69}, "N6": {"Vzz_1e21_V_per_m2": 0.41, "asymmetry": 0.1, "Vzz_axis": "towards a neighbouring O", "isotope": "14N", "quadrupole_coupling_size_MHz": 0.202, "highest_NQR_line_MHz": 0.157}}}, "structure": {"cell": {"a": 6.297, "b": 6.579, "c": 10.758, "alpha": 87.3, "beta": 91.26, "gamma": 71.95}, "sites": [["C", "2i", 0.0045, 0.1585, 0.309], ["C", "2i", 0.0712, 0.281, 0.8611], ["C", "2i", 0.1028, 0.993, 0.7097], ["C", "2i", 0.155, 0.9688, 0.1518], ["C", "2i", 0.1959, 0.7107, 0.5282], ["C", "2i", 0.2742, 0.0076, 0.6302], ["H", "2i", 0.0491, 0.6465, 0.0701], ["H", "2i", 0.0733, 0.3973, 0.7863], ["H", "2i", 0.1579, 0.4773, 0.422], ["H", "2i", 0.2391, 0.2161, 0.903], ["H", "2i", 0.2642, 0.9093, 0.0758], ["H", "2i", 0.2722, 0.2211, 0.2104], ["H", "2i", 0.3639, 0.5877, 0.3728], ["H", "2i", 0.4305, 0.8583, 0.4766], ["O", "2i", 0.3003, 0.5965, 0.9089], ["O", "2i", 0.384, 0.1344, 0.633], ["O", "2i", 0.4261, 0.398, 0.21], ["O", "2i", 0.4717, 0.8332, 0.9312], ["N", "2i", 0.0049, 0.1082, 0.8089], ["N", "2i", 0.0345, 0.6982, 0.6035], ["N", "2i", 0.1637, 0.1304, 0.2216], ["N", "2i", 0.2503, 0.5784, 0.4359], ["N", "2i", 0.3087, 0.8565, 0.5403], ["N", "2i", 0.4465, 0.6761, 0.8784]], "relaxed_in": "r²SCAN+rVV10", "starting_structure": "a measured one from the Crystallography Open Database"}, "ground_state": {"method": "r²SCAN+rVV10", "program": "dft", "energy_above_hull_meV_per_atom": 275, "magnetic_order": "none"}, "notes_on_the_results": {"notes": ["By Löwdin's projections, N2's p orbital along the axis of Vzz holds 1.11 electrons, and the two across it 1.46 each on average; N4's p orbital along the axis of Vzz holds 1.66 electrons, and the two across it 1.29 each on average; N5's p orbital along the axis of Vzz holds 1.55 electrons, and the two across it 1.26 each on average. These counts move charge from anions to cations, so they compare only between sites with like neighbours, and to about 0.03 electron. In our tests such counts followed large changes of a gradient, but not always those of about 10%.", "Where the asymmetry is near 1, Vzz's sign and axis say little."]}, "run_times": {"this_property": ["r²SCAN+rVV10 single point with electric field gradients (48 atoms, 100 k-points): 19 s on 16 vCPUs (AMD EPYC).", "r²SCAN+rVV10 single point (48 atoms, 100 k-points): 34 s on 16 vCPUs (AMD EPYC).", "Together these used 14 vCPU-minutes."]}}